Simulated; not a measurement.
{"formula": "Tl5USe5", "space_group": "C2/m", "property": "orbital make-up of the electronic states", "method": {"name": "r²SCAN+rVV10, with Löwdin's projections of the states", "program": "our DFT code", "known_error": "In our tests on 61 crystals, our DFT code and VASP agreed within 0.05 eV on a centre and 1 point on a share nine times in ten, but another choice of orbitals often changes a share by 10 to 60% of itself, and typically moves a centre by 0.1 eV, or by 0.3 for an early metal's d and 0.7 for a metal's p."}, "notes": ["Our DFT code projects the states on free atoms' orbitals, made orthogonal by Löwdin's method, and our own script averages over energy, so counts and shares are approximate.", "A shell's centre is the mean energy of the middle 80% of its filled states, over all its element's atoms, and its marks are the means around their 10% and 90% points. Its count includes its share of the bonds, so a formally empty shell has one too.", "Energies are from the valence-band top, and states are counted down to −12 eV, or −17 for Tl 6s, Tl 6p, U 6d and Se 4p. A shell may have gaps between its marks, so its centre is a mean and needn't be a level. Weight in a distant band can pull a mark far out, and the centre too.", "In reality the 5f states of U are much changed by spin–orbit coupling and by correlation, which are left out, so their figures are only a rough guide.", "The shares of the highest filled and the lowest empty state are means over any states that are degenerate with them. Those within 0.3 eV can differ, since a flatter band nearby can outweigh that state.", "The rest of the states lies in shells that aren't named, such as most elements' outer s, or in no orbital, as between the atoms. Most metals' empty p shells aren't projected on, so their neighbours' counts and shares take in part of that weight.", "The d shell of U is wide enough to take in part of the neighbours' states, so its weight in the filled states can be too high.", "These states are calculated without spin–orbit coupling, which would split Se 4p and Tl 6p.", "The remaining notes are on the crystal's structure and ground state.", "A partly filled 5f shell has several states in r²SCAN, and a calculation can end in one that is up to 0.1 eV per atom above the lowest, with another gap and another ranking of the magnetic orders.", "The ground state's moments on uranium are the spins alone, without the orbital moments that spin–orbit coupling brings. The real moments on uranium, and their order, may be quite different, or they may vanish.", "r²SCAN puts the filled 5f levels of uranium too high and the empty ones too low, so the real gap may be much wider than r²SCAN's.", "r²SCAN+rVV10 can choose the wrong magnetic order, or give one to a crystal that really has none."], "caution": "The crystal's structure or ground state is in some doubt; see the notes after the results.", "structure": {"cell": {"a": 14.004, "b": 5.972, "c": 9.088, "beta": 113.91}, "sites": [["Tl", "2a", 0, 0, 0], ["Tl", "4i", 0.2958, 0, 0.1931], ["Tl", "4i", 0.3575, 0, 0.712], ["U", "2c", 0, 0, 0.5], ["Se", "2d", 0, 0.5, 0.5], ["Se", "4i", 0.1416, 0, 0.8067], ["Se", "4i", 0.159, 0, 0.3995]], "relaxed_in": "r²SCAN+rVV10", "starting_structure": "a calculated one from the Alexandria database"}, "values": {"filled_shells": {"Tl 6s": {"electrons_per_atom": 1.8, "centre_eV": -4.55, "lower_mark_eV": -6.1, "upper_mark_eV": -0.8}, "Tl 6p": {"electrons_per_atom": 1.0, "centre_eV": null, "lower_mark_eV": null, "upper_mark_eV": -1.0}, "U 6d": {"electrons_per_atom": 2.6, "centre_eV": null, "lower_mark_eV": null, "upper_mark_eV": -0.9}, "U 5f": {"electrons_per_atom": 2.8, "centre_eV": -0.75, "lower_mark_eV": -1.9, "upper_mark_eV": -0.3}, "Se 4p": {"electrons_per_atom": 4.4, "centre_eV": -1.92, "lower_mark_eV": -4.4, "upper_mark_eV": -0.6}}, "shares_within_0.3_eV_of_the_valence_band_top_percent": {"Se 4p": 50, "U 5f": 21, "Tl 6s": 20, "U 6d": 4, "Tl 6p": 3, "the rest": 3}, "shares_within_0.3_eV_of_the_conduction_band_bottom_percent": {"U 5f": 72, "Se 4p": 17, "Tl 6p": 6, "Tl 6s": 1, "U 6d": 1, "the rest": 3}, "shares_of_the_highest_filled_state_percent": {"Se 4p": 52, "Tl 6s": 24, "U 5f": 13, "U 6d": 8, "Tl 6p": 2, "the rest": 2}, "shares_of_the_lowest_empty_state_percent": {"U 5f": 81, "Se 4p": 10, "Tl 6p": 4, "U 6d": 2, "Tl 6s": 1, "the rest": 3}}, "ground_state": {"method": "r²SCAN+rVV10", "program": "our DFT code", "energy_above_hull_meV_per_atom": 69, "magnetic_order": "antiferromagnetic"}, "notes_on_the_results": {"notes": ["Part of Tl 6p lies far down, among the s bands, which pull its lower mark down to −12.1 eV, and can pull its centre too, which comes out at −3.71 eV, so neither is given as a value.", "Part of U 6d lies far down, among the s bands, which pull its lower mark down to −12.4 eV, and can pull its centre too, which comes out at −3.92 eV, so neither is given as a value.", "The remaining notes are on the crystal's structure and ground state.", "The ground state's band edges weren't searched for again with spin–orbit coupling, so its gap with that may be too wide."]}, "run_times": {"this_property": ["Our DFT code, r²SCAN+rVV10 single point with density of states (22 atoms, 48 k-points, 336-point k-mesh for the density of states, spin-polarised): 6.3 min on 16 vCPUs (Intel Xeon)."]}}